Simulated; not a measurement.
{"series": "added X (3.8 per nm², or 1/4 for each (1×1) cell of the unreconstructed face), on bare Pd(111)", "what_changes": "the halogen X", "about": "These values are gathered from the members' own records, and the series may have further members that aren't given here. A pair of members is compared in the methods that have both. The methods disagree on it if two put it in opposite orders, each by more than any stated margin, and it's otherwise too close to tell if one is within that margin. Signs are counted likewise. A percentage is null where the mean size is within the margin. Agreement between methods doesn't show that they're right.", "quantities": [{"quantity": "the mean energy of 1/2 X₂(g) → X(surface), in eV", "methods_and_checks": ["r²SCAN+rVV10, on the lowest structures that a search on learned potentials and DFT's relaxations found. A mean or a change counts from the starting surface. RPBE and rev-vdW-DF2 are single points on the r²SCAN+rVV10 structures and lattice, and of those only rev-vdW-DF2 has dispersion. The cell keeps the untreated lattice, so a modified layer can be strained. Energies have no zero-point, thermal or spin–orbit terms, and none is a barrier. Against measurements, r²SCAN+rVV10 overbound atoms on metals by a mean 12% of their bonds (28% for halogens), where RPBE erred by 5%, and its shifts of levels were off by 38%. Both missed our marks."], "members": [{"member": "F", "note": "The added atoms lie on the surface, and break none of its back bonds. Its own record lists a doubt.", "r²SCAN+rVV10": -2.52, "RPBE": -1.78, "rev-vdW-DF2": -2.14}, {"member": "Cl", "note": "The added atoms lie on the surface, and break none of its back bonds. Its own record lists a doubt.", "r²SCAN+rVV10": -2.11, "RPBE": -1.28, "rev-vdW-DF2": -1.81}, {"member": "Br", "note": "The added atoms lie on the surface, and break none of its back bonds. Its own record lists a doubt.", "r²SCAN+rVV10": -2.13, "RPBE": -1.27, "rev-vdW-DF2": -1.84}, {"member": "I", "note": "The added atoms lie on the surface, and break none of its back bonds. Its own record lists a doubt.", "r²SCAN+rVV10": -2.26, "RPBE": -1.34, "rev-vdW-DF2": -2.0}], "agreement": {"margin": 0.03, "all methods": {"on_each_member's_sign": {"agree": 4, "disagree": 0}, "on_each_pair's_order": {"agree": 5, "disagree": 0, "too_close_to_tell": 1}}, "RPBE against r²SCAN+rVV10": {"on_each_member's_sign": {"agree": 4, "disagree": 0}, "on_each_pair's_order": {"agree": 5, "disagree": 0, "too_close_to_tell": 1}, "mean_difference": 0.837, "mean_absolute_difference_as_percent_of_the_mean_size": 37.1, "mean_absolute_difference_in_changes_between_members_as_percent_of_their_mean_size": 41.9}, "rev-vdW-DF2 against r²SCAN+rVV10": {"on_each_member's_sign": {"agree": 4, "disagree": 0}, "on_each_pair's_order": {"agree": 5, "disagree": 0, "too_close_to_tell": 1}, "mean_difference": 0.307, "mean_absolute_difference_as_percent_of_the_mean_size": 13.6, "mean_absolute_difference_in_changes_between_members_as_percent_of_their_mean_size": 27.2}}}, {"quantity": "the change of the work function, in eV", "methods_and_checks": ["r²SCAN+rVV10, on the lowest structures that a search on learned potentials and DFT's relaxations found. A mean or a change counts from the starting surface. RPBE and rev-vdW-DF2 are single points on the r²SCAN+rVV10 structures and lattice, and of those only rev-vdW-DF2 has dispersion. The cell keeps the untreated lattice, so a modified layer can be strained. Energies have no zero-point, thermal or spin–orbit terms, and none is a barrier. Against measurements, r²SCAN+rVV10 overbound atoms on metals by a mean 12% of their bonds (28% for halogens), where RPBE erred by 5%, and its shifts of levels were off by 38%. Both missed our marks."], "members": [{"member": "F", "note": "Its own record lists a doubt.", "r²SCAN+rVV10": 0.93, "RPBE": 0.88, "rev-vdW-DF2": 0.84}, {"member": "Cl", "note": "Its own record lists a doubt.", "r²SCAN+rVV10": 0.33, "RPBE": 0.3, "rev-vdW-DF2": 0.16}, {"member": "Br", "note": "Its own record lists a doubt.", "r²SCAN+rVV10": 0.04, "RPBE": -0.01, "rev-vdW-DF2": -0.18}, {"member": "I", "note": "Its own record lists a doubt.", "r²SCAN+rVV10": -0.41, "RPBE": -0.44, "rev-vdW-DF2": -0.63}], "agreement": {"margin": 0.03, "all methods": {"on_each_member's_sign": {"agree": 3, "disagree": 1}, "on_each_pair's_order": {"agree": 6, "disagree": 0}}, "RPBE against r²SCAN+rVV10": {"on_each_member's_sign": {"agree": 3, "disagree": 0, "too_close_to_tell": 1}, "on_each_pair's_order": {"agree": 6, "disagree": 0}, "mean_difference": -0.04, "mean_absolute_difference_as_percent_of_the_mean_size": 9.4, "mean_absolute_difference_in_changes_between_members_as_percent_of_their_mean_size": 1.9}, "rev-vdW-DF2 against r²SCAN+rVV10": {"on_each_member's_sign": {"agree": 3, "disagree": 1}, "on_each_pair's_order": {"agree": 6, "disagree": 0}, "mean_difference": -0.175, "mean_absolute_difference_as_percent_of_the_mean_size": 40.9, "mean_absolute_difference_in_changes_between_members_as_percent_of_their_mean_size": 10.2}}}, {"quantity": "the energy to take off Pd(g), in eV", "methods_and_checks": ["r²SCAN+rVV10. Each value is one local removal from the lowest structure that a search found, with ligands from within 5 Å. What stays behind was only relaxed, so a value is an upper bound, and can jump by several eV between members with the atom that was within reach and how well its hole heals. All the methods share those structures, so their agreement doesn't make such a jump a trend in etching. None has been checked against a measurement. RPBE and rev-vdW-DF2 are single points on the r²SCAN+rVV10 structures and lattice, and of those only rev-vdW-DF2 has dispersion. The cell keeps the untreated lattice, so a modified layer can be strained. Energies have no zero-point, thermal or spin–orbit terms, and none is a barrier."], "members": [{"member": "F", "note": "Bonds cut: 9 Pd–Pd and 1 Pd–F. Its own record lists a doubt.", "r²SCAN+rVV10": 5.17, "RPBE": 3.33, "rev-vdW-DF2": 4.52}, {"member": "Cl", "note": "Bonds cut: 9 Pd–Pd and 1 Pd–Cl. Its own record lists a doubt.", "r²SCAN+rVV10": 5.26, "RPBE": 3.52, "rev-vdW-DF2": 4.7}, {"member": "Br", "note": "Bonds cut: 9 Pd–Pd and 1 Pd–Br. Its own record lists a doubt.", "r²SCAN+rVV10": 5.27, "RPBE": 3.63, "rev-vdW-DF2": 4.75}, {"member": "I", "note": "Bonds cut: 9 Pd–Pd and 1 Pd–I. Its own record lists a doubt.", "r²SCAN+rVV10": 5.15, "RPBE": 3.63, "rev-vdW-DF2": 4.64}], "agreement": {"margin": 0.03, "all methods": {"on_each_member's_sign": {"agree": 4, "disagree": 0}, "on_each_pair's_order": {"agree": 2, "disagree": 1, "too_close_to_tell": 3}}, "RPBE against r²SCAN+rVV10": {"on_each_member's_sign": {"agree": 4, "disagree": 0}, "on_each_pair's_order": {"agree": 2, "disagree": 1, "too_close_to_tell": 3}, "mean_difference": -1.69, "mean_absolute_difference_as_percent_of_the_mean_size": 32.3, "mean_absolute_difference_in_changes_between_members_as_percent_of_their_mean_size": 235.6}, "rev-vdW-DF2 against r²SCAN+rVV10": {"on_each_member's_sign": {"agree": 4, "disagree": 0}, "on_each_pair's_order": {"agree": 4, "disagree": 0, "too_close_to_tell": 2}, "mean_difference": -0.56, "mean_absolute_difference_as_percent_of_the_mean_size": 10.7, "mean_absolute_difference_in_changes_between_members_as_percent_of_their_mean_size": 102.2}}}, {"quantity": "the energy to take off PdX₂(g), in eV", "methods_and_checks": ["r²SCAN+rVV10. Each value is one local removal from the lowest structure that a search found, with ligands from within 5 Å. What stays behind was only relaxed, so a value is an upper bound, and can jump by several eV between members with the atom that was within reach and how well its hole heals. All the methods share those structures, so their agreement doesn't make such a jump a trend in etching. None has been checked against a measurement. RPBE and rev-vdW-DF2 are single points on the r²SCAN+rVV10 structures and lattice, and of those only rev-vdW-DF2 has dispersion. The cell keeps the untreated lattice, so a modified layer can be strained. Energies have no zero-point, thermal or spin–orbit terms, and none is a barrier."], "members": [{"member": "F", "note": "Bonds cut: 6 Pd–F and 9 Pd–Pd. It had none of its 2 ligands, and took 2 from other atoms. Its own record lists a doubt.", "r²SCAN+rVV10": 4.86, "RPBE": 2.51, "rev-vdW-DF2": 4.05}, {"member": "Cl", "note": "Bonds cut: 9 Pd–Pd and 6 Pd–Cl. It had none of its 2 ligands, and took 2 from other atoms. Its own record lists a doubt.", "r²SCAN+rVV10": 6.04, "RPBE": 3.46, "rev-vdW-DF2": 5.35}, {"member": "Br", "note": "Bonds cut: 9 Pd–Pd and 6 Pd–Br. It had none of its 2 ligands, and took 2 from other atoms. Its own record lists a doubt.", "r²SCAN+rVV10": 6.36, "RPBE": 3.69, "rev-vdW-DF2": 5.67}, {"member": "I", "note": "Bonds cut: 9 Pd–Pd and 6 Pd–I. It had none of its 2 ligands, and took 2 from other atoms. With the rest in its lowest known form it would be 6.67 eV in r²SCAN+rVV10, by a run with a doubt. Its own record lists a doubt.", "r²SCAN+rVV10": 6.91, "RPBE": 4.09, "rev-vdW-DF2": 6.17}], "agreement": {"margin": 0.03, "all methods": {"on_each_member's_sign": {"agree": 4, "disagree": 0}, "on_each_pair's_order": {"agree": 6, "disagree": 0}}, "RPBE against r²SCAN+rVV10": {"on_each_member's_sign": {"agree": 4, "disagree": 0}, "on_each_pair's_order": {"agree": 6, "disagree": 0}, "mean_difference": -2.61, "mean_absolute_difference_as_percent_of_the_mean_size": 43.1, "mean_absolute_difference_in_changes_between_members_as_percent_of_their_mean_size": 23.2}, "rev-vdW-DF2 against r²SCAN+rVV10": {"on_each_member's_sign": {"agree": 4, "disagree": 0}, "on_each_pair's_order": {"agree": 6, "disagree": 0}, "mean_difference": -0.733, "mean_absolute_difference_as_percent_of_the_mean_size": 12.1, "mean_absolute_difference_in_changes_between_members_as_percent_of_their_mean_size": 6.3}}}]}